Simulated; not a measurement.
{"formula": "Cs2NpO4", "space_group": "I4/mmm", "property": "effective masses", "method": {"name": "r²SCAN without spin–orbit coupling or phonons, as the bare bands' conductivity masses, averaged over each edge's carriers at 300 K", "program": "The DFT code and BoltzTraP2 26.3.1"}, "notes": ["A carrier's mass is the harmonic mean over directions.", "The distance to the next band is the least at one k-point, among the states within 0.1 eV of the edge.", "The masses are averaged over magnetic domains.", "The moments are held in their order, which a real crystal may have lost at 300 K. Another order, even of nearly the same energy, can halve or double a heavy mass.", "Values are capped at 50 mₑ. A heavier mass is only rough, and the interpolation's noise can make it far too light.", "In reality an actinide's 5f bands are much changed by spin–orbit coupling and by correlation, which are left out, so the figures for any edge that is made of them are only a rough guide.", "The remaining notes are on the crystal's structure and ground state.", "A partly filled 5f shell has several states in r²SCAN, and a calculation can end in one that is up to 0.1 eV per atom above the lowest, with another gap and another ranking of the magnetic orders.", "The ground state's moments on neptunium are the spins alone, without the orbital moments that spin–orbit coupling brings. The real moments on neptunium, and their order, may be quite different, or they may vanish.", "r²SCAN puts the filled 5f levels of neptunium too high and the empty ones too low, so the real gap may be much wider than r²SCAN's, as it was by 1.5 to 2 eV in our tests of three dioxides.", "With spin–orbit coupling a gap in r²SCAN is usually too narrow, so it needn't be nearer the real one than the gap without.", "r²SCAN can choose the wrong magnetic order, or give one to a crystal that really has none."], "caution": "Some of these results are doubtful; see the notes after them.", "structure": {"cell": {"a": 4.376, "c": 14.939}, "sites": [["Cs", "4e", 0, 0, 0.3454], ["Np", "2a", 0, 0, 0], ["O", "4c", 0, 0.5, 0], ["O", "4e", 0, 0, 0.127]], "relaxed_in": "r²SCAN", "starting_structure": "a calculated one from the Materials Project"}, "values": {"electron_mass_mₑ": 2.3, "electron_masses_by_direction_mₑ": {"in the ab plane": 1.5, "along c": "over 50"}, "electron_density_of_states_mass_mₑ": 6.6, "effective_density_of_conduction_states_at_300_K_per_cm3": 4.3e+20, "distance_to_the_next_conduction_band_of_its_spin_eV": 0.0, "hole_mass_mₑ": "over 50", "hole_density_of_states_mass_mₑ": 41, "effective_density_of_valence_states_at_300_K_per_cm3": 6.7e+21, "distance_to_the_next_valence_band_of_its_spin_eV": 0.31}, "ground_state": {"method": "r²SCAN", "program": "dft", "energy_above_hull_meV_per_atom": 0, "magnetic_order": "antiferromagnetic"}, "notes_on_the_results": {"notes": ["Electrons: 1.53 mₑ in the ab plane and 780 along c, with a harmonic mean of 2.30. Their density-of-states mass, with all bands and valleys, is 6.64 mₑ. At the edge's own wavevector, the next band of its spin lies 0.01 eV higher. Among the states within 0.1 eV of the edge, that vertical distance falls to zero.", "Holes: 14000 mₑ in all directions. Their density-of-states mass, with all bands and valleys, is 41.3 mₑ. At the edge's own wavevector, the next band of its spin lies 0.68 eV lower. Among the states within 0.1 eV of the edge, that vertical distance falls to about 0.31 eV.", "The gap of these bands, 1.66 eV, is well under HSE06's, 3.33, so their edges may be other states than the real ones, or have other shapes.", "The magnetic cell is twice as large as the crystal's primitive cell. That folds the bands, so the next band can be the same one, brought from another wavevector."], "on_the_method": {"known_error": "We have no test on magnets or on bands as narrow as its holes', whose masses depend strongly on the functional, and whose real carriers often hop as small polarons."}}, "run_times": {"this_property": ["r²SCAN single point with band energies, 6 runs (14 atoms, 144 k-points, spin-polarised): from 28 s (bands at 1 k-point) to 70 s (bands at 320 k-points) on 16 vCPUs, summing to 5.2 min.", "BoltzTraP2, band interpolation and Boltzmann transport (14 atoms, 10 bands, 412 irreducible k-points): 5 s on 4 vCPUs (AMD EPYC).", "Together these used 83 vCPU-minutes."]}}